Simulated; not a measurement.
{"formula": "KPb2SbCl8", "space_group": "P2/m", "property": "Mössbauer parameters", "of": {"nucleus": "121Sb"}, "method": {"name": "r²SCAN+rVV10", "program": "dft", "known_error": "In our tests its isomer shifts missed 16 measured ones by 0.5 mm/s on average, and its quadrupole couplings missed 83 measured ones of various elements, three of them Sb's, by 10% in the median."}, "notes": ["The parameters are for atoms at rest. Velocities are for the γ ray of 37.13 keV. The coupling is eQVzz, for the ground level's tabulated quadrupole moment Q of −543 mb (Stone, IAEA, INDC(NDS)-0833, 2021).", "The isomer shift is against InSb, from the density at the nucleus by a straight line that is fitted to the measured shifts of 16 sites. In our tests that line put InSb itself at +0.47 mm/s, and not at zero. How well it ranks similar crystals hasn't been tested.", "Spin–orbit coupling is left out, which can move the gradients at and beside Pb and Sb. In our tests it moved some heavy elements' by next to nothing, and Bi's in Bi₂Se₃ by over half.", "The remaining notes are on the crystal's structure and ground state.", "Without spin–orbit coupling, the gap in r²SCAN+rVV10 of a halide of Tl or Pb is typically about 10% too narrow.", "With spin–orbit coupling a gap in r²SCAN+rVV10 is usually too narrow, so it needn't be nearer the real one than the gap without."], "values": {"sites": {"Sb": {"isomer_shift_mm_per_s": -10.59, "quadrupole_coupling_mm_per_s": -0.73, "Vzz_1e21_V_per_m2": 1.66, "asymmetry": 0.7, "Vzz_axis": "at 82° to its shortest bond (to Cl)"}}}, "structure": {"cell": {"a": 6.482, "b": 8.695, "c": 6.632, "beta": 90.48}, "sites": [["K", "1a", 0, 0, 0], ["Pb", "2l", 0.5, 0.2493, 0.5], ["Sb", "1b", 0, 0.5, 0], ["Cl", "2m", 0.2599, 0, 0.6251], ["Cl", "2n", 0.2268, 0.5, 0.6649], ["Cl", "4o", 0.2464, 0.2809, 0.1418]], "relaxed_in": "r²SCAN+rVV10", "starting_structure": "a calculated one from the Alexandria database"}, "ground_state": {"method": "r²SCAN+rVV10", "program": "dft", "energy_above_hull_meV_per_atom": 76, "magnetic_order": "none"}, "notes_on_the_results": {"notes": ["By Löwdin's projections, Sb's valence shell holds 1.95 s and 1.90 p electrons, of which the p orbital along the axis of Vzz holds 0.63 electrons, and the two across it 0.64 each on average. These counts move charge from anions to cations, so they compare only between sites with like neighbours, and to about 0.03 electron. In our tests an imbalance of under 0.2 electron followed the gradient poorly. In a few test crystals an s electron was worth about −19 mm/s of shift, and a p electron +1."]}, "run_times": {"this_property": ["r²SCAN+rVV10 single point with electric field gradients (12 atoms, 96 k-points): 12 s on 16 vCPUs (Intel Xeon).", "r²SCAN+rVV10 single point (12 atoms, 96 k-points): 12 s on 16 vCPUs (Intel Xeon).", "Together these used 6.4 vCPU-minutes."]}}